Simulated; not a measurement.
{"property": "binding energies and charge levels of a defect pair", "host": "wurtzite GaN", "formula": "GaN", "space_group": "P6_3mc", "defect": "an interstitial H next to an interstitial N", "symbol": "H_i–N_i", "method": "The defects' values and the gaps are calculated by DFT, and not measured. The main ones are the hybrid HSE06's, with r²SCAN's beside them where those were obtained. The program is the DFT code, a plane-wave PAW code, at 420 eV, with one mean-value k-point in each supercell. In every functional the cell is held at r²SCAN's lattice, and the host's sites and the distances between them are r²SCAN's. At each charge r²SCAN relaxed many starts in the small cell (sites, bonds made or broken, spins and random moves), and the best of those in the main cell. HSE06 then relaxed the best few at the charges that might be stable, with further starts where a carrier might settle on one atom. Charged cells have Kumagai and Oba's correction (Phys. Rev. B 89, 195205), by our own code, with the static permittivity. Band edges are the perfect crystal's in the same functional, a hybrid's from a coarse mesh plus r²SCAN's change to a fine one, and they aren't shifted to the measured gap. As a check of the size, r²SCAN's lowest structures were relaxed again in the large cell. There is no spin–orbit coupling, dispersion term or vibrational energy. Each run's spin is collinear and fixed. Open shells with no net spin were tried only on dangling bonds in a covalent crystal, or where some moments had turned over by themselves. Holes on separate anions were mostly tried only with parallel spins, so their net spin is undecided.", "known_error": "Against 60 measured levels of pairs, most of them in Si and none a deep one in an oxide, this method's HSE06 missed by 0.09 eV on average and by at most 0.42, so close levels or spins may be in the wrong order, and 14 of the 60 came out metastable or at or beyond a band's edge. Against 18 measured binding energies HSE06 missed by 0.21 eV on average and by at most 0.74, nearly always binding too strongly. Other functionals' values weren't checked against measurements. Levels in wide-gap oxides and nitrides are probably less sure, since they move with the share of exact exchange. The large cell moved about 95% of r²SCAN's levels and bindings by 0.09 eV or less, though it tends to move a layered host's further. Searching 61 defects again, with three times the random moves, found a lower state in HSE06 for 5 of them, by 0.2 to 0.5 eV, and at 7 of 183 stable charges.", "definitions": "The two parts are nearest neighbours of their kinds of site, and an interstitial lies beside its partner or on an atom beside it. A binding energy is the separate parts' energy less the pair's, so it's positive where they attract. At a fixed charge the parts share it in the cheapest way that their counted states allow, which may leave a hole (h⁺) or an electron (e⁻) to the crystal. At a given Fermi level each has its own stable charge, and electrons come and go at that level. A neutral defect is the lowest of its neutral state and its charged ones with their carriers given to the crystal, at the band's edge or self-trapped. Each charge has the lowest sites, shape and spin that were found for it, so a level may join states on unlike sites. Levels are thermodynamic. Stable charges, structures and unlabelled values are HSE06's. A level at or just beyond an edge is of a localised state, and may lie inside the real gap, above all where HSE06's is too narrow. Another functional's values are for the same charges, from its own valence band, and may lie outside its own gap. They're left out where no such state was obtained in it, or its lowest isn't counted. A state isn't counted if a carrier has over 30% of its weight spread on the far half of the atoms, so shallow, hydrogen-like levels are missing, and such a donor or acceptor shows as charged across the gap. Nor is one in which the host breaks down at an extreme charge, by joining its anions with more holes than the parts bring or by further atoms leaving their sites, though most that have a milder charge's shape do count, as do most pairs with v_O at +2. Such states weren't searched in full. A state's energy is its cell's less the perfect cell's, with its electrons exchanged at the valence band's top and no reservoir for its atoms. Its nearest atoms are in Å from its middle. An atom's moment is the spin in its share of the cell, which can be a neighbour's dangling bond's. A small v is a vacancy.", "notes_with_values_in_HSE06_unless_they_name_another_method": [], "band_gap_eV": {"HSE06": 3.2, "r2SCAN": 2.35}, "binding_energies": {"at_fixed_charge": [{"reaction": "H_i(+1) + N_i(+1) → H_i–N_i(+2)", "binding_eV": {"HSE06": -0.13, "r2SCAN": -0.08, "r2SCAN_in_the_large_cell": -0.07}}, {"reaction": "H_i(+1) + N_i(0) → H_i–N_i(+1)", "binding_eV": {"HSE06": 1.79, "r2SCAN": 1.78, "r2SCAN_in_the_large_cell": 1.79}}, {"reaction": "H_i(+1) + N_i(-1) → H_i–N_i(0)", "binding_eV": {"HSE06": 2.67, "r2SCAN": 2.62, "r2SCAN_in_the_large_cell": 2.63}}], "by_fermi_level_in_HSE06": [{"fermi_level": "the valence band's top", "reaction": "H_i(+1) + N_i(+3) + 2 e⁻ → H_i–N_i(+2)", "binding_eV": {"HSE06": -0.48}}, {"fermi_level": "mid-gap", "reaction": "H_i(+1) + N_i(+1) + e⁻ → H_i–N_i(+1)", "binding_eV": {"HSE06": 1.4}}, {"fermi_level": "the conduction band's bottom", "reaction": "H_i(-1) + N_i(-1) → H_i–N_i(0) + 2 e⁻", "binding_eV": {"HSE06": 1.94}}], "between_neutral_defects_in_HSE06": {"binding_eV": {"HSE06": 3.27}, "with_their_carriers_in_the_crystal": ["H_i(+1)"]}}, "stable_charges_in_HSE06": [2, 1, 0], "charge_transition_levels": [{"transition": "(+2/+1)", "above_valence_band_eV": {"HSE06": 0.08, "r2SCAN": -0.38, "r2SCAN_in_the_large_cell": -0.38}, "below_conduction_band_in_HSE06_eV": 3.12}, {"transition": "(+1/0)", "above_valence_band_eV": {"HSE06": 1.72, "r2SCAN": 1.21, "r2SCAN_in_the_large_cell": 1.21}, "below_conduction_band_in_HSE06_eV": 1.48}], "parts_alone": {"H_i": {"stable_charges_in_HSE06": [1, -1], "charge_transition_levels": [{"transition": "(+1/-1)", "above_valence_band_eV": {"HSE06": 2.83, "r2SCAN": 2.22, "r2SCAN_in_the_large_cell": 2.22}, "below_conduction_band_in_HSE06_eV": 0.37}], "levels_of_metastable_charges_between": [{"transition": "(0/-1)", "above_valence_band_eV": {"HSE06": 2.01, "r2SCAN": 1.48}, "below_conduction_band_in_HSE06_eV": 1.18}]}, "N_i": {"stable_charges_in_HSE06": [3, 2, 1, 0, -1], "charge_transition_levels": [{"transition": "(+3/+2)", "above_valence_band_eV": {"HSE06": 0.02, "r2SCAN": -0.53, "r2SCAN_in_the_large_cell": -0.51}, "below_conduction_band_in_HSE06_eV": 3.18}, {"transition": "(+2/+1)", "above_valence_band_eV": {"HSE06": 0.33, "r2SCAN": -0.17, "r2SCAN_in_the_large_cell": -0.16}, "below_conduction_band_in_HSE06_eV": 2.86}, {"transition": "(+1/0)", "above_valence_band_eV": {"HSE06": 1.99, "r2SCAN": 1.48, "r2SCAN_in_the_large_cell": 1.48}, "below_conduction_band_in_HSE06_eV": 1.2}, {"transition": "(0/-1)", "above_valence_band_eV": {"HSE06": 2.6, "r2SCAN": 2.05, "r2SCAN_in_the_large_cell": 2.05}, "below_conduction_band_in_HSE06_eV": 0.6}]}}, "states": [{"method": "HSE06", "charge": 4, "stable_for_fermi_levels_eV": null, "net_spin_μB": 0, "structure": "One H lies between the sites, with 1 N at 1.02 Å. One N lies 0.87 Å from a 4-fold site of N, with 1 N at 1.10 Å. Those two atoms are 2.41 Å apart. Of the host's other atoms, these have drawn together: N–Ga from 3.23 to 2.14 Å, Ga–Ga from 3.18 to 2.65 Å and Ga–Ga from 3.18 to 2.65 Å. Of the host's other atoms, these have drawn apart: N–Ga from 1.95 to 2.58 Å, N–Ga from 1.95 to 2.58 Å and N–Ga from 1.95 to 3.03 Å.", "energy_eV": {"HSE06": -397.08}, "of_which_Kumagai_Oba_correction_eV": 2.75}, {"method": "HSE06", "charge": 3, "stable_for_fermi_levels_eV": null, "net_spin_μB": 1, "structure": "One H lies between the sites, with 1 N at 1.01 Å. One N lies 0.61 Å from a 4-fold site of N, with 1 N at 1.17 Å and 2 Ga at 2.09 to 2.24 Å. Those two atoms are 2.85 Å apart. Of the host's other atoms, these have drawn apart: Ga–N from 1.95 to 2.90 Å, N–Ga from 1.95 to 2.76 Å and Ga–N from 1.95 to 2.94 Å. Its largest moments, in μB, are 0.56 on N and 0.24 on N.", "energy_eV": {"HSE06": -397.276}, "of_which_Kumagai_Oba_correction_eV": 1.601}, {"method": "HSE06", "charge": 2, "stable_for_fermi_levels_eV": [0.0, 0.08], "net_spin_μB": 0, "structure": "One H lies between the sites, with 1 N at 1.04 Å. One N lies 0.71 Å from a 4-fold site of N, with 1 H at 1.04 Å, 1 N at 1.23 Å and 2 Ga at 2.03 to 2.31 Å. Those two atoms are 1.04 Å apart. Of the host's other atoms, these have drawn apart: Ga–N from 1.95 to 2.86 Å and Ga–N from 1.95 to 2.82 Å.", "energy_eV": {"HSE06": -397.457}, "of_which_Kumagai_Oba_correction_eV": 0.781, "nearest_atoms": ["N -0.30 -0.41 0.11", "H 0.30 0.41 -0.11", "N -1.33 -0.04 0.70", "Ga 1.01 -1.55 1.17", "N 0.62 2.36 0.43", "N 2.32 -0.38 0.43", "Ga -0.93 -0.39 -2.11", "Ga -1.06 1.85 1.21", "Ga 0.66 2.41 -1.54", "Ga 2.26 1.47 1.10", "Ga 2.29 -0.37 -1.55", "N -0.95 1.49 -2.19", "N 0.71 -1.32 -2.23"], "next_state_found": {"method": "HSE06", "higher_by_eV": {"HSE06": 0.16}, "net_spin_μB": 0, "structure": "One H lies between the sites, with 1 N at 1.03 Å. One N lies 0.73 Å from a 4-fold site of N, with 1 H at 1.03 Å, 1 N at 1.23 Å and 2 Ga at 2.13 Å. Those two atoms are 1.03 Å apart. Of the host's other atoms, these have drawn apart: Ga–N from 1.95 to 2.79 Å and Ga–N from 1.95 to 2.79 Å."}}, {"method": "HSE06", "charge": 1, "stable_for_fermi_levels_eV": [0.08, 1.72], "net_spin_μB": 1, "structure": "One H lies between the sites, with 1 N at 1.03 Å. One N lies 0.72 Å from a 4-fold site of N, with 1 H at 1.03 Å, 1 N at 1.33 Å and 2 Ga at 1.97 to 1.99 Å. Those two atoms are 1.03 Å apart. Of the host's other atoms, these have drawn apart: Ga–N from 1.95 to 2.73 Å and Ga–N from 1.95 to 2.74 Å. Its largest moments, in μB, are 0.64 on N and 0.17 on N.", "energy_eV": {"HSE06": -397.38}, "of_which_Kumagai_Oba_correction_eV": 0.23, "nearest_atoms": ["N -0.31 -0.40 0.05", "H 0.31 0.40 -0.05", "N -1.35 -0.02 0.80", "Ga 0.96 -1.45 1.14", "Ga -0.85 -0.40 -1.86", "N 0.65 2.39 0.47", "N 2.38 -0.36 0.45", "Ga -1.02 1.81 1.27", "Ga 0.68 2.42 -1.51", "Ga 2.29 1.49 1.12", "Ga 2.33 -0.36 -1.53", "N -0.91 1.50 -2.16", "N 0.78 -1.31 -2.25"], "next_state_found": {"method": "HSE06", "higher_by_eV": {"HSE06": 0.04}, "net_spin_μB": 1, "structure": "One H lies between the sites, with 1 N at 1.02 Å. One N lies 0.72 Å from a 4-fold site of N, with 1 H at 1.02 Å, 1 N at 1.33 Å and 2 Ga at 1.98 Å. Those two atoms are 1.02 Å apart. Of the host's other atoms, these have drawn apart: Ga–N from 1.95 to 2.72 Å and Ga–N from 1.95 to 2.73 Å. Its largest moments, in μB, are 0.66 on N and 0.17 on N."}}, {"method": "HSE06", "charge": 0, "stable_for_fermi_levels_eV": [1.72, 3.2], "net_spin_μB": 0, "structure": "One H lies between the sites, with 1 N at 1.02 Å. One N lies 0.74 Å from a 4-fold site of N, with 1 H at 1.02 Å, 1 N at 1.42 Å and 2 Ga at 1.91 Å. Those two atoms are 1.02 Å apart. Of the host's other atoms, these have drawn apart: Ga–N from 1.95 to 2.87 Å and Ga–N from 1.95 to 2.56 Å.", "energy_eV": {"HSE06": -395.659}, "of_which_Kumagai_Oba_correction_eV": 0, "nearest_atoms": ["N -0.30 -0.41 0.05", "H 0.30 0.41 -0.05", "N -1.25 -0.06 1.06", "Ga 0.94 -1.39 1.11", "Ga -0.87 -0.36 -1.77", "N 0.64 2.42 0.48", "N 2.41 -0.31 0.45", "Ga -1.04 1.78 1.27", "Ga 0.66 2.45 -1.49", "Ga 2.28 1.52 1.11", "Ga 2.32 -0.32 -1.52", "N 0.77 -1.27 -2.25", "N -0.92 1.54 -2.16"], "next_state_found": {"method": "HSE06", "higher_by_eV": {"HSE06": 0.07}, "net_spin_μB": 0, "structure": "One H lies between the sites, with 1 N at 1.02 Å. One N lies 0.77 Å from a 4-fold site of N, with 1 H at 1.02 Å, 1 N at 1.42 Å and 2 Ga at 1.89 to 1.91 Å. Those two atoms are 1.02 Å apart. Of the host's other atoms, these have drawn apart: Ga–N from 1.95 to 2.86 Å."}}], "search": {"charges_tried": [-2, -1, 0, 1, 2, 3, 4, 5, 6], "r2SCAN_relaxations_in_the_small_cell": 560, "r2SCAN_relaxations_in_the_main_cell": 77, "HSE06_relaxations": 29}, "host_crystal": {"lattice": "relaxed in r²SCAN", "primitive_cell_Å": ["3.1830 0.0000 0.0000", "-1.5915 2.7566 0.0000", "0.0000 0.0000 5.1833"], "atoms_Å": ["Ga 0.0000 1.8377 0.0001", "Ga 1.5915 0.9189 2.5917", "N 0.0000 1.8377 1.9530", "N 1.5915 0.9189 4.5447"], "static_permittivity_in_r2SCAN_xx_yy_zz": [9.6, 9.6, 10.6], "supercells": {"small": {"atoms": 72, "nearest_image_Å": 9.9}, "main": {"atoms": 156, "nearest_image_Å": 12.6, "matrix": [[3, -1, 1], [-2, -3, 2], [1, -2, -2]], "k_point": [0.23, 0.27, 0.25]}, "large": {"atoms": 312, "nearest_image_Å": 16.4}}}, "run_times": ["search of many r²SCAN relaxations, four at a time, in the small cell, 14 runs (73 to 74 atoms): 721 to 1,818 s each on 16 vCPUs (AMD EPYC).", "r²SCAN relaxation, in the main cell, 78 runs: 44 to 428 s each on 8 vCPUs (AMD EPYC, Intel Xeon).", "HSE06 band edges, in the primitive cell (4 atoms): 11 s on 32 vCPUs (AMD EPYC).", "r²SCAN band edges, in the primitive cell, 2 runs (4 atoms): 6 to 9 s each on 32 vCPUs (AMD EPYC).", "HSE06 relaxation, in the main cell, 30 runs: 6 to 25 s each on one H100.", "r²SCAN relaxation, in the large cell: 58 s on 32 vCPUs (AMD EPYC).", "r²SCAN relaxation, in the large cell, 4 runs: 6 to 13 s each on one H100."]}